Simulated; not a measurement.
{"property": "XPS core-level shifts at a defect", "host": "bulk hexagonal BN", "formula": "BN", "space_group": "P6_3/mmc", "defect": "Si on a site of B next to a vacancy of N", "symbol": "Si_B–v_N(+2)", "charge": 2, "series": ["Core-level shifts of Si in bulk hexagonal BN", "Core-level shifts of the host's atoms around a guest on a site of B next to a vacancy of N in bulk hexagonal BN"], "method": "Every value is calculated by DFT, and not measured, in the plane-wave PAW program VASP 6.6.1. The cell has 168 sites, on the measured lattice (Wyckoff, Crystal Structures, volume 1, 1963), with one mean-value k-point, a cutoff of 410 eV and the PAW files B_GW, N and Si_GW. The start is the lowest state of this charge in an earlier search of many sites, shapes and spins, in r²SCAN and HSE06. Its relaxation is in the meta-GGA r²SCAN, as a closed shell. That state's bonds, charges and core levels are used to choose at most three atoms, within 5.5 Å of the defect. On that structure, r²SCAN, the screened hybrid HSE06 and the GGA PBEsol give each one's binding energy as the difference of two total energies (ΔSCF), without and with a whole core hole. Its electron leaves the cell, the valence electrons relax, and the atoms and the other core electrons are held. The hole has no spin, and there is no spin–orbit coupling. Such an energy holds a constant of the PAW file, so only its shift is given, from a reference in the same supercell. Our own code aligns each cell with the perfect one by its far atoms' core levels, and takes out the potential of a charged defect's images, as Kumagai and Oba's point charges (Phys. Rev. B 89, 195205) in the crystal's calculated static permittivity. Bader charges are from critic2, with the smooth valence density summed in the whole density's basins, so they can differ from all-electron ones. The warm-ups start from neutral atoms' density, which in a charged cell draws a harmless warning from VASP's mixer (BRMIX).", "definitions": "A positive shift is to a higher binding energy. It's that between two peaks of one sample, with one Fermi level, in the limit of few defects. A defect that moves the Fermi level also moves all the peaks together, which isn't counted. A charged defect's own potential is counted, with no screening by free carriers or by a nearby defect of the other sign. The initial-state part is from the Kohn–Sham core level in the ground state, and the screening part is the rest, which is negative where the electrons screen the hole better than at the reference. The final state is the one that an SCF with a closed shell reached, and there are no satellites, widths or intensities. Few atoms lie beside a dilute defect, so a shift doesn't show that its peak could be seen. A small v is a vacancy.", "lab_check": "This method missed its lab check, whose mark was a mean miss of 25%. On 36 shifts of a host's atom with one or two known bonds changed, r²SCAN's mean miss was 0.63 eV, or 56% of the measured shifts' mean size (59% in HSE06 and 52% in PBEsol). Of the 34 that were measured at 0.3 eV or more, it gave 33 the right sign and 1 almost no shift, but it gave the smaller shift of Si–H in silicon the wrong sign. All are lines of O, C, Si, Ge or As, so no metal's line was checked, and none was measured at a lone defect in a bulk crystal. They are of the same bond at a surface, at an interface or in a film, where its strain, screening and charge differ. Our shift was too large in 13 of the 14 where our defect was charged (mostly O–H), and too small in 15 of the 22 where it was neutral. On 6 shifts between two forms of a guest, mostly in heavily doped or implanted samples, r²SCAN's mean miss was 2.55 eV (89%), with every sign right. Most of that miss is from two shifts in SiO₂ between forms of opposite charge, which it made about 2.5 times too large.", "known_error": "In our tests in r²SCAN, a cell about twice as large moved 35 shifts at 16 charged defects by a mean 0.02 eV (1.5% of their mean size) and at most 0.08, and 12 shifts at 6 neutral ones by a mean 0.04 eV (6%) and at most 0.15, at a deep defect in silicon. A cutoff of 600 eV with harder PAW files for the light elements moved 20 shifts by a mean 0.01 eV (0.7%). Like atoms' core levels in the perfect cells differ by up to 0.04 eV, and mostly by under 0.01, so a shift of under 0.1 eV means little. Searching 61 defects again, with three times the random moves, found a lower state at 7 of their 183 stable charges (4%).", "notes": ["Any electrons in the empty site are counted in its neighbours' Bader charges, and can be shared out unevenly among like atoms, so only their sum is reliable.", "In our tests on a few gas molecules, the frozen core of this PAW file for Si made Si 2p shifts about 10% larger than all-electron ΔSCF's in PySCF with bonds to F or Cl, and about 20% with bonds to O.", "In our test on one pair of gas molecules, the frozen core of this PAW file for B made the B 1s shift 7% larger than all-electron ΔSCF's in PySCF."], "lines": [{"line": "Si 2p", "atom": "Si1", "which": "the defect's own Si", "neighbours_in_r²SCAN": "3 N at 1.69 to 1.97 Å", "Bader_charge_in_r²SCAN_e": 2.18, "against": "the line of Si_B(+1) in the same crystal", "shift_eV": {"r²SCAN": 1.09, "HSE06": 1.18, "PBEsol": 1.12}, "agreement_between_methods": "The three methods agree on the sign. They span 0.09 eV, or 8% of their mean size.", "parts_in_r²SCAN_eV": {"initial_state": 1.6, "screening": -0.51}, "alignment_and_images_included_in_r²SCAN_eV": 0.61, "reference_sites_in_r²SCAN": [{"neighbours": "4 N at 1.66 to 1.96 Å", "Bader_charge_e": 3.06}]}, {"line": "N 1s", "atom": "N5", "which": "the N whose bonds the defect changes most, or one of several such, which is on or near a site of its own, 1.7 Å from the nearest part of the defect", "neighbours_in_r²SCAN": "2 B at 1.43 to 1.46 Å and 1 Si at 1.70 Å", "Bader_charge_in_r²SCAN_e": -2.23, "against": "the line of N in the perfect crystal", "shift_eV": {"r²SCAN": 1.65, "HSE06": 1.68, "PBEsol": 1.63}, "agreement_between_methods": "The three methods agree on the sign. They span 0.05 eV, or 3% of their mean size.", "parts_in_r²SCAN_eV": {"initial_state": 1.83, "screening": -0.18}, "alignment_and_images_included_in_r²SCAN_eV": 1.37, "reference_sites_in_r²SCAN": [{"neighbours": "3 B at 1.45 Å", "Bader_charge_e": -2.22}]}, {"line": "B 1s", "atom": "B2", "which": "the B whose bonds the defect changes most, or one of several such, which is on or near a site of its own, 1.5 Å from the nearest part of the defect", "neighbours_in_r²SCAN": "2 N at 1.39 to 1.40 Å", "Bader_charge_in_r²SCAN_e": 1.82, "against": "the line of B in the perfect crystal", "shift_eV": {"r²SCAN": 2.5, "HSE06": 2.69, "PBEsol": 2.47}, "agreement_between_methods": "The three methods agree on the sign. They span 0.22 eV, or 9% of their mean size.", "parts_in_r²SCAN_eV": {"initial_state": 3.39, "screening": -0.89}, "alignment_and_images_included_in_r²SCAN_eV": 1.38, "reference_sites_in_r²SCAN": [{"neighbours": "3 N at 1.45 Å", "Bader_charge_e": 2.22}]}], "structure_in_r²SCAN": {"shape": "One Si lies 0.75 Å from a 3-fold site of B, with 3 N at 1.69 to 1.97 Å. A 3-fold site of N is empty, 1.49 Å from the Si.", "largest_force_eV_per_Å": 0.02, "triplet_above_the_closed_shell_at_this_structure_and_k_point_eV": 2.95, "nearest_and_most_shifted_atoms": {"columns": "atom, x, y and z (Å from the defect's middle), Bader charge (e), and initial-state shift (eV; B 1s, N 1s and Si 2p) from its own site in the perfect crystal, or for one of the defect's own atoms from its reference", "rows": ["Si1 0.560 0.328 -0.366 +2.18 +1.60", "B2 -0.502 -1.832 0.206 +1.82 +3.39", "B3 -1.860 0.504 0.206 +1.83 +3.40", "N4 2.029 -0.357 0.128 -2.23 +1.81", "N5 0.693 1.945 0.124 -2.23 +1.83", "N6 0.649 0.374 -2.338 -2.26 +3.47", "N7 -1.758 -2.429 0.269 -2.22 +2.36", "N8 -3.001 -0.286 0.266 -2.21 +2.37", "N9 0.751 -2.450 0.274 -2.21 +2.42", "N10 -1.762 1.894 0.272 -2.21 +2.44", "B11 2.046 -1.776 0.275 +2.23 +1.76", "B12 -0.526 2.671 0.271 +2.23 +1.80", "B13 -0.628 -0.364 -2.740 +2.21 +2.30", "B14 1.987 2.616 0.268 +2.23 +1.68", "B15 3.257 0.426 0.269 +2.23 +1.65", "B16 0.663 1.875 -2.701 +2.21 +2.26"]}, "references": {"Si_B(+1)": "One Si lies 0.85 Å from a 3-fold site of B, with 4 N at 1.66 to 1.96 Å."}, "primitive_cell_Å": ["2.5040 0.0000 0.0000", "-1.2520 2.1685 0.0000", "0.0000 0.0000 6.6610"], "supercell_matrix": [[-2, 3, -1], [-2, 3, 1], [5, 3, -1]], "nearest_image_Å": 12.8}, "run_times": ["r²SCAN relaxation in VASP, with core levels and a triplet's single point, 2 runs (167 to 168 atoms): 327 to 576 s each on 16 vCPUs (AMD EPYC).", "r²SCAN relaxation of the perfect cell in VASP, with core levels (168 atoms): 107 s on 16 vCPUs (AMD EPYC).", "r²SCAN single point in VASP, and its Bader charges in critic2, 3 runs (167 to 168 atoms): 157 to 213 s each on 16 vCPUs (AMD EPYC, Intel Xeon).", "r²SCAN single points without a core hole and with each, in VASP, from a semilocal warm-up, 4 runs (167 to 168 atoms): 156 to 610 s each on 16 vCPUs (AMD EPYC, Intel Xeon).", "HSE06 single point without a core hole, in VASP, from a semilocal warm-up, 3 runs (167 to 168 atoms): 378 to 569 s each on 16 vCPUs (AMD EPYC, Intel Xeon).", "HSE06 single point with a core hole, in VASP, from a semilocal warm-up, 6 runs (167 to 168 atoms): 361 to 649 s each on 16 vCPUs (AMD EPYC, Intel Xeon).", "PBEsol single points without a core hole and with each, in VASP, from a semilocal warm-up, 4 runs (167 to 168 atoms): 129 to 233 s each on 16 vCPUs (AMD EPYC, Intel Xeon).", "PBEsol single point without a core hole, in VASP, from a semilocal warm-up (168 atoms): 57 s on 16 vCPUs (AMD EPYC)."]}